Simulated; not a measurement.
{"formula": "AlHCl4", "space_group": "C2/c", "property": "Bader charges", "method": {"name": "r²SCAN+rVV10, with Bader's analysis of the density", "program": "our DFT code", "known_error": "In our tests on over 100 crystals, our DFT code's and VASP's mean charges of an element differed by 0.01 e in the median, and by about 0.3 e at most, in perchlorates, where our DFT code's match a calculation with all the electrons."}, "notes": ["Sites are numbered by element in the order of the structure's list, and are given only where an element's atoms differ by 0.05 e or more.", "A Bader charge is not an oxidation state: in a salt it's usually smaller, and in an alloy it also counts how the atoms share the space.", "Our own script averages the atoms' charges, and gives any maximum of the density on a bond between two like atoms of a non-metal or metalloid to those atoms.", "The remaining notes are on the crystal's structure and ground state.", "The gap of a halide in r²SCAN+rVV10 is typically 25 to 35% too narrow, by our tests."], "values": {"mean_charges_e": {"Al": 2.47, "H": 0.43, "Cl": -0.73}, "charges_of_unlike_sites_e": {"Cl1": -0.83, "Cl2": -0.62}, "mean_basin_volumes_Å3": {"Al": 4.2, "H": 2.6, "Cl": 28.7}}, "structure": {"cell": {"a": 5.587, "b": 16.635, "c": 5.945, "beta": 94.29}, "sites": [["Al", "4e", 0, 0.0522, 0.25], ["H", "4e", 0, 0.6446, 0.25], ["Cl", "8f", 0.2291, 0.0484, 0.5875], ["Cl", "8f", 0.2481, 0.1515, 0.1196]], "relaxed_in": "r²SCAN+rVV10", "starting_structure": "a calculated one from the Alexandria database"}, "ground_state": {"method": "r²SCAN+rVV10", "program": "our DFT code", "energy_above_hull_meV_per_atom": 61, "magnetic_order": "none"}, "notes_on_the_results": {"notes": ["The basins leave out 12% of the cell, where the density is under 0.001 electrons per bohr³."]}, "run_times": {"this_property": ["Our DFT code, r²SCAN+rVV10 single point with Bader charges (12 atoms, 192 k-points): 7 s on 16 vCPUs (Intel Xeon)."]}}